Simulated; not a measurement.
{"formula": "Sb2Se", "space_group": "Cmm2", "property": "relaxed structure and formation energy", "method": {"name": "r²SCAN+rVV10", "program": "dft"}, "notes": ["A learned potential took the relaxation's first steps, and DFT finished it. No distortion of lower symmetry was looked for, except any that an order of spins or orbitals brings, so the crystal may be unstable against one.", "The values with spin–orbit coupling rest on a further run, with no atom moved. All the others leave it out.", "The hull is built from a list of measured and predicted phases of these elements, in the same method. Most of those were relaxed by a learned potential and then loosely by DFT, which in a few left the potential's cell as it was.", "The states at the Fermi level are averaged over about 0.1 eV.", "A label such as Sb1 counts that element's sites, in the structure's order.", "The formation energy is relative to rhombohedral Sb and trigonal Se."], "values": {"formation_energy_eV_per_atom": -0.073, "energy_above_hull_meV_per_atom": 88, "cohesive_energy_eV_per_atom": 2.84, "band_gap_eV": 0.0, "states_at_fermi_level_per_eV_per_atom": 0.35, "unenhanced_sommerfeld_coefficient_mJ_per_K2_per_mol_of_atoms": 0.82, "density_g_per_cm3": 6.33, "volume_Å3_per_atom": 28.21, "magnetic_order": "none", "formation_energy_with_spin_orbit_eV_per_atom": -0.068, "band_gap_with_spin_orbit_eV": 0.0, "states_at_fermi_level_with_spin_orbit_per_eV_per_atom": 0.35, "dimensions_of_bonding": 3, "is_polar": true, "nearest_neighbours_Å": {"Sb–Se": 2.71, "Sb–Sb": 2.95}, "neighbours": {"Sb1": "4 Se at 2.88 Å and 2 Sb at 2.95 and 3.02 Å", "Sb2": "6 Sb (1 at 2.95, 1 at 3.02 and 4 at 3.06 Å) [octahedron, angles 85 to 95°]", "Sb3": "2 Se at 2.71 and 3.29 Å and 4 Sb (2 at 3.06 and 2 at 3.13 Å)", "Se": "4 Sb (1 at 2.71, 2 at 2.88 and 1 at 3.29 Å)"}, "lowest_mixture_of_other_formulas": [{"formula": "Sb2Se3", "space_group": "Pnma", "share_of_atoms": 0.556, "formation_energy_eV_per_atom": -0.289, "structure_is_from": "the Materials Project"}, {"formula": "Sb", "share_of_atoms": 0.444}], "energy_above_that_mixture_meV_per_atom": 88}, "structure": {"cell": {"a": 4.166, "b": 13.594, "c": 5.977}, "sites": [["Sb", "2a", 0, 0, 0], ["Sb", "2a", 0, 0, 0.4943], ["Sb", "4e", 0, 0.3357, 0.536], ["Se", "4e", 0, 0.354, 0.9873]], "relaxed_in": "r²SCAN+rVV10", "before_relaxation": {"source": "a calculated one from the Alexandria database", "space_group": "Cmm2", "cell": {"a": 4.22, "b": 13.839, "c": 6.136}, "sites": [["Sb", "2a", 0, 0, 0], ["Sb", "2a", 0, 0, 0.498], ["Sb", "4e", 0, 0.3363, 0.5528], ["Se", "4e", 0, 0.3553, 0.987]]}}, "notes_on_the_results": {"notes": ["Through its 4 Se, Sb1 shares edges with 2 Sb, and corners with 8 Sb (Sb–Se–Sb 91 to 95°). Through its 2 Se, Sb3 shares corners with 6 Sb (Sb–Se–Sb 91 to 170°).", "Another structure of this formula, one built by analogy with a form of Sb₂Te, in space group P-3m1, whose strongest bonds, judged by their lengths, form layers, lies 66 meV per atom below the crystal. That structure has a formation energy of −0.138 eV per atom and 29.5 Å³ per atom, and is listed with 9 atoms in its primitive cell. On its own mesh of k-points, that structure's gap is zero in r²SCAN+rVV10.", "No moments survive from a start with parallel spins."], "on_the_method": {"known_error": "On compounds with a large volume per atom in our tests, it missed measured formation enthalpies by 0.06 eV per atom and volumes by 1.7% on average. Its competing phases and elements may have used any of our builds. Put on one zero, their energies agreed within 0.13 meV per atom in nine of ten, but about one magnetic run in fifty ended in another state."}}, "run_times": {"relaxation_and_ground_state": ["The learned potential PET-MAD, first guess at the structure, which DFT may not use (6 atoms): 9 s on 4 vCPUs (Intel Xeon).", "r²SCAN+rVV10 single point, 4 runs (6 atoms): from 9 s (48 k-points, spin-polarised) to 25 s (540 k-points) on 4 vCPUs (AMD EPYC), summing to 63 s.", "r²SCAN+rVV10 relaxation, 2 runs (6 atoms): 9 s (216 k-points, 7 steps) and 16 s (540 k-points, 6 steps) on 16 vCPUs (AMD EPYC).", "r²SCAN+rVV10 single point with band energies (6 atoms, 320 k-points, bands at 244 k-points): 11 s on 16 vCPUs (AMD EPYC).", "r²SCAN+rVV10 single point with density of states (6 atoms, 144 k-points, 1,152-point k-mesh for the density of states): 9 s on 16 vCPUs (AMD EPYC).", "r²SCAN+rVV10+SOC single point with density of states (6 atoms, 144 k-points, 1,152-point k-mesh for the density of states): 39 s on 16 vCPUs (AMD EPYC).", "Together these used 27 vCPU-minutes."]}}